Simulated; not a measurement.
{"formula": "CdS", "space_group": "P6_3mc", "property": "band gap", "method": {"name": "HSE06, without phonons or spin–orbit coupling, but for the values that name the coupling", "program": "dft", "known_error": "In our tests on 150 semiconductors to which it gave 1 to 4 eV, HSE06 missed the measured gap by 0.3 eV on average, and was up to about 1 eV too narrow in ionic ones."}, "notes": ["The remaining notes are on the crystal's structure and ground state.", "A crystal with this formula and space group has been made, but this one began from another, predicted structure, and needn't have the same arrangement of atoms."], "structure": {"cell": {"a": 4.139, "c": 20.245}, "sites": [["Cd", "2a", 0, 0, 0], ["Cd", "2b", "1/3", "2/3", 0.1665], ["Cd", "2b", "1/3", "2/3", 0.8332], ["S", "2a", 0, 0, 0.1252], ["S", "2b", "1/3", "2/3", 0.2917], ["S", "2b", "1/3", "2/3", 0.9584]], "relaxed_in": "r²SCAN+rVV10", "starting_structure": "a calculated one from the Alexandria database"}, "values": {"band_gap_eV": 2.17, "gap_type": "direct", "valence_top_at": "Γ", "conduction_bottom_at": "Γ", "least_direct_gap_eV": 2.17, "band_gap_with_spin_orbit_eV": 2.16}, "measured": ["Measured on CdS (phase not stated): band gap 2.4 eV (bulk crystal).", "Measured on CdS (zincblende, F-43m): band gap 2.4 eV (300 K, direct).", "Measured on CdS (wurtzite, zincblende): band gap 2.42 eV (300 K, direct).", "Measured on CdS (sphalerite, F-43m): band gap 2.42 eV (298 K).", "Measured on CdS (cubic, F-43m): band gap 2.41 eV."], "ground_state": {"method": "r²SCAN+rVV10", "program": "dft", "energy_above_hull_meV_per_atom": 0, "band_gap_eV": 1.54, "magnetic_order": "none"}, "notes_on_the_results": {"notes": ["The gap with spin–orbit coupling is HSE06's, less the 0.01 eV that the coupling takes from the gap in r²SCAN on this structure."]}, "run_times": {"this_property": ["HSE06 single point (12 atoms, 72 k-points): 38 s on 16 vCPUs (AMD EPYC).", "r²SCAN single point, 2 runs (12 atoms): 14 s (72 k-points) and 17 s (162 k-points) on 4 vCPUs (Intel Xeon).", "r²SCAN single point with band energies, 2 runs (12 atoms, 72 k-points): 14 s (bands at 3 k-points) and 25 s (bands at 32 k-points) on 4 vCPUs (Intel Xeon).", "r²SCAN+SOC single point with band energies (12 atoms, 72 k-points, with a search for the band edges over many further k-points): 39 s on 16 vCPUs (AMD EPYC).", "Together these used 25 vCPU-minutes.", "Of these, the runs added for a study of the band edges with spin–orbit coupling (methods run: r²SCAN, r²SCAN+SOC) used 15 vCPU-minutes.", "A calculation may also rest on runs that weren't added for it."]}}